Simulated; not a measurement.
{"formula": "ScGeTe3", "space_group": "P2_1/m", "property": "orbital make-up of the electronic states", "method": {"name": "r²SCAN+rVV10, with Löwdin's projections of the states", "program": "our DFT code", "known_error": "In our tests on 61 crystals, our DFT code and VASP agreed within 0.05 eV on a centre and 1 point on a share nine times in ten, but another choice of orbitals often changes a share by 10 to 60% of itself, and typically moves a centre by 0.1 eV, or by 0.3 for an early metal's d and 0.7 for a metal's p."}, "notes": ["Our DFT code projects the states on free atoms' orbitals, made orthogonal by Löwdin's method, and our own script averages over energy, so counts and shares are approximate.", "A shell's centre is the mean energy of the middle 80% of its filled states, over all its element's atoms, and its marks are the means around their 10% and 90% points. Its count includes its share of the bonds, so a formally empty shell has one too.", "Energies are from the Fermi level, and states are counted down to −17 eV. A shell may have gaps between its marks, so its centre is a mean and needn't be a level. Weight in a distant band can pull a mark far out, and the centre too.", "Densities of states are of both spins, and are converged to about 5%, except beside narrow peaks and in dips. Those at the Fermi level are averaged over about 0.1 eV, so beside a steep edge they take in its tail.", "The rest of the states lies in shells that aren't named, such as most elements' outer s, or in no orbital, as between the atoms. Most metals' empty p shells aren't projected on, so their neighbours' counts and shares take in part of that weight.", "The d shell of Sc is wide enough to take in part of the neighbours' states, so its weight in the filled states and at the Fermi level can be too high.", "These states are calculated without spin–orbit coupling, which would split Te 5p."], "values": {"filled_shells": {"Sc 3d": {"electrons_per_atom": 1.7, "centre_eV": -1.88, "lower_mark_eV": null, "upper_mark_eV": -0.6}, "Ge 4s": {"electrons_per_atom": 1.7, "centre_eV": -7.59, "lower_mark_eV": -12.0, "upper_mark_eV": -1.2}, "Ge 4p": {"electrons_per_atom": 2.2, "centre_eV": null, "lower_mark_eV": null, "upper_mark_eV": -1.4}, "Te 5s": {"electrons_per_atom": 1.8, "centre_eV": -10.74, "lower_mark_eV": -12.0, "upper_mark_eV": -7.6}, "Te 5p": {"electrons_per_atom": 4.4, "centre_eV": -2.18, "lower_mark_eV": -4.7, "upper_mark_eV": -0.6}}, "states_at_the_fermi_level_per_eV_per_atom": 0.48, "mean_states_per_eV_per_atom_in_ranges_from_the_fermi_level": {"−1.5 to 0 eV": 0.83, "−0.3 to 0 eV": 0.6, "0 to 0.3 eV": 0.29, "0 to 1.5 eV": 0.16}, "shares_at_the_fermi_level_percent": {"Te 5p": 71, "Ge 4s": 12, "Sc 3d": 10, "Ge 4p": 4, "Te 5s": 1, "the rest": 3}, "states_at_the_fermi_level_per_eV_per_atom_of_its_element": {"Sc 3d": 0.23, "Ge 4s": 0.28, "Ge 4p": 0.091, "Te 5s": 0.011, "Te 5p": 0.57}}, "structure": {"cell": {"a": 6.945, "b": 4.152, "c": 10.236, "beta": 98.31}, "sites": [["Sc", "2e", 0.1151, 0.25, 0.1498], ["Ge", "2e", 0.2927, 0.25, 0.5372], ["Te", "2e", 0.5182, 0.25, 0.3152], ["Te", "2e", 0.7396, 0.25, 0.0017], ["Te", "2e", 0.9542, 0.25, 0.6562]], "relaxed_in": "r²SCAN+rVV10", "starting_structure": "a calculated one from the Alexandria database"}, "ground_state": {"method": "r²SCAN+rVV10", "program": "our DFT code", "energy_above_hull_meV_per_atom": 100, "magnetic_order": "none"}, "notes_on_the_results": {"notes": ["Part of Ge 4p lies far down, among the s bands, which pull its lower mark down to −11.2 eV, and can pull its centre too, which comes out at −4.06 eV, so neither is given as a value.", "Part of Sc 3d lies far down, among the s bands, which pull its lower mark down to −6.7 eV, so that isn't given as a value.", "Within 1.5 eV of the Fermi level the density of states, per eV and atom and averaged over about 0.1 eV, is highest (1.34) at −1.35 eV. It stays above half of that from −2.33 to −0.63 eV, which reaches beyond those 1.5 eV. Unaveraged, it is under 0.002, as in a gap or a very light band, from about +0.94 to +1.34 eV."]}, "run_times": {"this_property": ["Our DFT code, r²SCAN+rVV10 single point with density of states (10 atoms, 180 k-points, 1,120-point k-mesh for the density of states): 65 s on 16 vCPUs (AMD EPYC)."]}}